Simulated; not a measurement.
{"formula": "Na2ScInSi4O12", "space_group": "C2", "property": "band gap", "method": {"name": "HSE06, without phonons or spin–orbit coupling, but for the values that name the coupling", "program": "dft"}, "notes": ["HSE06's band edges were sought on its k-mesh, at points where the ground state's bands lie at or near their edges, and where its own levels pointed to a narrower gap. So a place that symmetry doesn't fix is usually taken from those bands, and is only rough.", "Coordinates of k are in the reciprocal axes of the conventional cell."], "structure": {"cell": {"a": 9.902, "b": 9.09, "c": 5.367, "beta": 107.36}, "sites": [["Na", "2a", 0, 0, 0], ["Na", "2b", 0, 0.3958, 0.5], ["Sc", "2a", 0, 0.5921, 0], ["In", "2b", 0, 0.8019, 0.5], ["Si", "4c", 0.2086, 0.1119, 0.5027], ["Si", "4c", 0.2081, 0.2856, 0.0015], ["O", "4c", 0.119, 0.6176, 0.3952], ["O", "4c", 0.12, 0.7777, 0.9053], ["O", "4c", 0.1386, 0.4453, 0.9386], ["O", "4c", 0.1442, 0.9516, 0.4319], ["O", "4c", 0.149, 0.1897, 0.7276], ["O", "4c", 0.1514, 0.2083, 0.2297]], "relaxed_in": "r²SCAN", "starting_structure": "a calculated one from the Materials Project"}, "values": {"band_gap_eV": 6.33, "gap_type": "indirect, but nearly direct", "valence_top_at": "near k = (0, 0.58, 0)", "conduction_bottom_at": "Γ", "least_direct_gap_eV": 6.35, "least_direct_gap_at": "Γ", "band_gap_with_spin_orbit_eV": 6.33}, "ground_state": {"method": "r²SCAN", "program": "dft", "energy_above_hull_meV_per_atom": 2, "band_gap_eV": 5.23, "magnetic_order": "none"}, "notes_on_the_results": {"notes": ["Spin–orbit coupling doesn't change the gap in r²SCAN on this structure, and so is taken not to change HSE06's."], "on_the_method": {"known_error": "In our tests on 19 crystals other than halides to which it gave over 6 eV, HSE06 missed the measured gap, mostly an edge of absorption, by 0.65 eV on average, and was usually too narrow."}}, "run_times": {"this_property": ["HSE06 single point with band energies (20 atoms, 24 k-points, bands at 4 k-points): 22 s on 16 vCPUs (AMD EPYC).", "r²SCAN+SOC single point with band energies (20 atoms, 45 k-points, with a search for the band edges over many further k-points): 58 s on 16 vCPUs (Intel Xeon).", "Together these used 21 vCPU-minutes.", "Of these, the runs added for a study of the band edges with spin–orbit coupling (methods run: r²SCAN+SOC) used 15 vCPU-minutes.", "A calculation may also rest on runs that weren't added for it."]}}